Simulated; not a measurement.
{"formula": "Na4LiPa3S8", "space_group": "R-3m", "property": "electric field gradients and quadrupole couplings", "method": {"name": "r²SCAN", "program": "dft", "known_error": "In our tests on 74 crystals, none a known magnet or with a U, 83 quadrupole couplings lay typically 10% from the measured ones, but small ones can be far off, and in four salts with nearly degenerate d orbitals Fe's Mössbauer splittings were mostly 1.6 to 3 times too large."}, "notes": ["The gradients are for atoms at rest. Vzz is the tensor's principal value of largest size. A coupling is the size of eQVzz/h, for the isotope's tabulated quadrupole moment Q (Stone, IAEA, INDC(NDS)-0833, 2021). A site's number counts its element's sites in the structure's order.", "Spin–orbit coupling is left out, which can move the gradients at and beside Pa. In our tests it moved some heavy elements' by next to nothing, and Bi's in Bi₂Se₃ by over half.", "The gradients are those of the magnetic state, whose order, uneven filling of the orbitals or slight distortion can give a site a gradient or an asymmetry that the structure's symmetry forbids. Where it makes a site's atoms differ, the largest is given. An NQR line leaves out the hyperfine field of that order, which would split it.", "The remaining notes are on the crystal's structure and ground state.", "Few compounds of Pa have been made, so a missing competing phase is likelier than usual.", "A partly filled 5f shell has several states in r²SCAN, and a calculation can end in one that is up to 0.1 eV per atom above the lowest, with another gap and another ranking of the magnetic orders.", "r²SCAN puts the filled 5f levels of protactinium too high and the empty ones too low, which can close a gap, and then makes its magnetic order unreliable.", "r²SCAN can give a metal moments that are too large, or that the real one lacks, and can choose the wrong order."], "caution": "Some of these results are doubtful; see the notes after them.", "values": {"sites": {"Na1": {"Vzz_1e21_V_per_m2": -0.24, "asymmetry": 0.0, "Vzz_axis": "along c", "isotope": "23Na", "quadrupole_coupling_size_MHz": 0.602, "highest_NQR_line_MHz": 0.301}, "Na2": {"Vzz_1e21_V_per_m2": -0.17, "asymmetry": 0.92, "Vzz_axis": "at 66° to its shortest bond (to S)", "isotope": "23Na", "quadrupole_coupling_size_MHz": 0.423, "highest_NQR_line_MHz": 0.239}, "Li": {"Vzz_1e21_V_per_m2": 0.01}, "Pa": {"Vzz_1e21_V_per_m2": null}, "S1": {"Vzz_1e21_V_per_m2": 0.31, "asymmetry": 0.0, "isotope": "33S", "quadrupole_coupling_size_MHz": 0.527, "highest_NQR_line_MHz": 0.263}, "S2": {"Vzz_1e21_V_per_m2": 0.5, "asymmetry": 0.09, "isotope": "33S", "quadrupole_coupling_size_MHz": 0.845, "highest_NQR_line_MHz": 0.423}}}, "structure": {"cell": {"a": 7.968, "c": 19.954}, "sites": [["Na", "3a", 0, 0, 0], ["Na", "9e", 0.5, 0, 0], ["Li", "3b", 0, 0, 0.5], ["Pa", "9d", 0.5, 0, 0.5], ["S", "6c", 0, 0, 0.2445], ["S", "18h", 0.1643, 0.8357, 0.0903]], "relaxed_in": "r²SCAN", "starting_structure": "a calculated one from the Alexandria database"}, "ground_state": {"method": "r²SCAN", "program": "dft", "energy_above_hull_meV_per_atom": 39, "magnetic_order": "ferromagnetic"}, "notes_on_the_results": {"notes": ["In 10²¹ V/m², Vzz comes out as +11.6 (asymmetry 0.38) at Pa. That isn't given as a value, since the f shell may be partly filled, and this calculation can't be relied on for which of its orbitals are filled.", "At Li, S1 and S2, a coarser mesh of k-points may change the gradient by up to a quarter, or by 0.04 × 10²¹ V/m² where it is small.", "At Li the asymmetry comes out as 0.00, and 7Li's coupling and highest NQR line as 0.012 and 0.006 MHz. Only Vzz is given as a value, and it shows only that the gradient is near zero, since in a metal so small a one may be mostly the k-mesh's noise.", "Where the asymmetry is near 1, Vzz's sign and axis say little.", "The remaining notes are on the crystal's structure and ground state.", "The ground state's moments on protactinium are the spins alone, without the orbital moments that spin–orbit coupling brings. The real moments on protactinium, and their order, may be quite different, or they may vanish."]}, "run_times": {"this_property": ["r²SCAN single point with electric field gradients, 2 runs (16 atoms, spin-polarised): 48 s (320 k-points) and 80 s (8×8×8 k-mesh) on 16 vCPUs (Intel Xeon)."]}}